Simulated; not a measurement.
{"formula": "Sn2S3", "space_group": "Pnma", "property": "relaxed structure and ground state", "method": {"name": "BEEF-vdW", "program": "VASP 6.6.1", "in_general": "The crystal is relaxed with density functional theory in VASP, a plane-wave PAW code, using BEEF-vdW, a nonlocal van der Waals functional that was trained on molecules, solids and surfaces, with spin. DFT starts from a learned potential's guess (PET-MAD or PET-OMat) where that lies near the starting structure, and from the starting structure too where the guess goes far. A few collinear magnetic orders are tried wherever a moment survives, and the relaxation keeps the starting symmetry unless such an order lowers it. All this is at 0 K, for perfectly ordered crystals, without zero-point energy, spin–orbit coupling or a Hubbard U. VASP gives the energies, forces and stresses, and our own optimiser moves the atoms and the cell, with the stress corrected for the finite cutoff."}, "values": {"volume_Å3_per_atom": 26.1, "density_g_per_cm3": 4.25, "formation_energy_eV_per_atom": -0.437, "band_gap_eV": 0.91, "least_direct_gap_eV": 1.01, "magnetic_order": "none"}, "structure": {"cell": {"a": 9.321, "b": 3.82, "c": 14.661}, "sites": [["Sn", "4c", 0.0347, 0.25, 0.1636], ["Sn", "4c", 0.1582, 0.25, 0.5504], ["S", "4c", 0.0199, 0.25, 0.3965], ["S", "4c", 0.1701, 0.25, 0.9974], ["S", "4c", 0.2773, 0.25, 0.7067]], "relaxed_in": "BEEF-vdW", "starting_structure": "a measured one from the Crystallography Open Database", "before_relaxation": {"space_group": "Pnma", "cell": {"a": 8.878, "b": 3.751, "c": 14.02}, "sites": [["Sn", "4c", 0.0149, 0.25, 0.1694], ["Sn", "4c", 0.1649, 0.25, 0.552], ["S", "4c", 0.0195, 0.25, 0.3936], ["S", "4c", 0.1612, 0.25, 0.9952], ["S", "4c", 0.2863, 0.25, 0.7125]]}}, "measured": ["Measured at an unlisted temperature: a = 8.878 Å, b = 3.751 Å and c = 14.020 Å (Kniep et al., Acta Crystallographica B, 1982; COD 9011236). The relaxed volume is 11.8% larger. In the measured cell, the relaxed fractional coordinates put every atom within 0.20 Å of its measured place."], "notes_on_the_results": {"notes": ["Relaxed Sn₂S₃: space group Pnma, 20 atoms in the primitive cell, 26.10 Å³ per atom, 4.25 g/cm³", "Neighbours: Sn1 has 3 S (2 at 2.67 and 1 at 2.74 Å) [SnS₃ trigonal pyramid]. Sn2 has 6 S at 2.55 to 2.65 Å [SnS₆ octahedron, angles 87 to 94°]. S1 has 3 Sn (1 at 2.60 and 2 at 2.65 Å). S2 has 3 Sn (2 at 2.61 and 1 at 2.74 Å). S3 has 3 Sn (1 at 2.55 and 2 at 2.67 Å). The shortest Sn–Sn distance is 3.81 Å.", "The strongest bonds, judged by their lengths, form chains, and the shortest contact between those is Sn–S at 3.42 Å.", "Formation energy: −0.437 eV per atom, from grey Sn (space group Fd-3m) and orthorhombic S₈ (space group Fddd).", "Magnetism: no moments survive from a start with parallel spins.", "Band gap (BEEF-vdW): 0.91 eV, indirect, from a point near k = (0.17, 0, 0) to the zone-boundary point k = (0.5, 0, 0.5). The least direct gap is 1.01 eV, at a point near k = (0.15, 0, 0.27). Here k is in the reciprocal axes of the conventional cell."]}, "run_times": {"this_calculation": ["VASP, BEEF-vdW single point (20 atoms, 12 k-points, spin-polarised, light settings): 95 s on 32 vCPUs (Intel Xeon).", "The learned potential PET-OMat, finite-difference Hessian to precondition DFT's relaxation, 2 runs (20 atoms): 10 to 11 s each on 4 vCPUs (Intel Xeon).", "VASP, BEEF-vdW relaxation, 2 runs (20 atoms): 6.3 min (42 k-points, 3 steps) and 6.3 min (20 k-points, 4 steps) on 32 vCPUs.", "VASP, BEEF-vdW single point with band energies (20 atoms, 20 k-points, bands at 145 k-points): 15 min on 32 vCPUs (AMD EPYC).", "Together these used 16 vCPU-hours."]}}